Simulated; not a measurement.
{"formula": "La6PtZn5", "space_group": "Cmmm", "property": "orbital make-up of the electronic states", "method": {"name": "r²SCAN, with Löwdin's projections of the states", "program": "our DFT code", "known_error": "In our tests on 61 crystals, our DFT code and VASP agreed within 0.05 eV on a centre and 1 point on a share nine times in ten, but another choice of orbitals often changes a share by 10 to 60% of itself, and typically moves a centre by 0.1 eV, or by 0.3 for an early metal's d and 0.7 for a metal's p."}, "notes": ["Our DFT code projects the states on free atoms' orbitals, made orthogonal by Löwdin's method, and our own script averages over energy, so counts and shares are approximate.", "A shell's centre is the mean energy of the middle 80% of its filled states, over all its element's atoms, and its marks are the means around their 10% and 90% points. Its count includes its share of the bonds, so a formally empty shell has one too.", "In our tests against measurement (in arXiv:1505.05245 and arXiv:2007.11150), r²SCAN put the d states of Zn and Cd 1.6 to 3.2 eV too high.", "Energies are from the Fermi level, and states are counted down to −12 eV, or −17 for La 5d and Zn 3d. A shell may have gaps between its marks, so its centre is a mean and needn't be a level. Weight in a distant band can pull a mark far out, and the centre too.", "Densities of states are of both spins, and are converged to about 5%, except beside narrow peaks and in dips. Those at the Fermi level are averaged over about 0.1 eV, so beside a steep edge they take in its tail.", "The rest of the states lies in shells that aren't named, such as most elements' outer s, or in no orbital, as between the atoms. Most metals' empty p shells aren't projected on, so their neighbours' counts and shares take in part of that weight.", "The d shell of La is wide enough to take in part of the neighbours' states, so its weight in the filled states and at the Fermi level can be too high.", "The f shell of La is empty in the free atom, so its count is mixed in from other states, and its weight in the filled states and at the Fermi level depends much on the projection.", "These states are calculated without spin–orbit coupling, which would split Pt 5d."], "structure": {"cell": {"a": 5.283, "b": 15.905, "c": 7.448}, "sites": [["La", "4k", 0, 0, 0.2405], ["La", "8n", 0, 0.3394, 0.2473], ["Pt", "2b", 0.5, 0, 0], ["Zn", "2c", 0.5, 0, 0.5], ["Zn", "4i", 0, 0.1791, 0], ["Zn", "4j", 0, 0.174, 0.5]], "relaxed_in": "r²SCAN", "starting_structure": "a calculated one from the Alexandria database"}, "values": {"filled_shells": {"La 5d": {"electrons_per_atom": 2.5, "centre_eV": -1.82, "lower_mark_eV": -4.4, "upper_mark_eV": -0.3}, "La 4f": {"electrons_per_atom": 0.2, "centre_eV": -1.24, "lower_mark_eV": -4.0, "upper_mark_eV": -0.1}, "Pt 5d": {"electrons_per_atom": 8.9, "centre_eV": -3.36, "lower_mark_eV": -3.9, "upper_mark_eV": -2.9}, "Zn 3d": {"electrons_per_atom": 9.9, "centre_eV": -7.21, "lower_mark_eV": -7.3, "upper_mark_eV": -7.1}}, "states_at_the_fermi_level_per_eV_per_atom": 0.76, "mean_states_per_eV_per_atom_in_ranges_from_the_fermi_level": {"−1.5 to 0 eV": 0.75, "−0.3 to 0 eV": 0.72, "0 to 0.3 eV": 0.84, "0 to 1.5 eV": 1.1}, "shares_at_the_fermi_level_percent": {"La 5d": 71, "La 4f": 8, "Pt 5d": 2, "Zn 3d": 1, "the rest": 18}, "states_at_the_fermi_level_per_eV_per_atom_of_its_element": {"La 5d": 1.08, "La 4f": 0.12, "Pt 5d": 0.14, "Zn 3d": 0.015}}, "ground_state": {"method": "r²SCAN", "program": "our DFT code", "energy_above_hull_meV_per_atom": 26, "magnetic_order": "none"}, "notes_on_the_results": {"notes": ["Within 1.5 eV of the Fermi level the density of states, per eV and atom and averaged over about 0.1 eV, is highest (1.84) at +1.30 eV. Within 1.5 eV of the Fermi level it is lowest (0.46) at the lower end of that range."]}, "run_times": {"this_property": ["Our DFT code, r²SCAN single point with density of states (12 atoms, 245 k-points, 1,521-point k-mesh for the density of states): 53 s on 16 vCPUs (AMD EPYC)."]}}